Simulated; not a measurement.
{"material": "amorphous Hf₀.₆P₀.₄O₁.₆N₀.₄ on 4H-SiC", "family": "amorphous insulators on GaN and silicon carbide", "design": {"channel": "4H-SiC", "host": "Hf", "guest": "P", "share": 0.4, "nitrogen": 0.2}, "what": "one periodic stack of amorphous Hf₀.₆P₀.₄O₁.₆N₀.₄ and 4H-SiC(0001), with two interfaces", "formula": "Hf21C120H24N16O65P14Si120", "method": "Quenched from the melt with the learned potential PET-MAD, and partly relaxed in r²SCAN with the channel's inner planes held. The barriers use this stack's line-up, HSE06 edges for the channel, and dielectric-dependent PBE0 edges for the vibrating glass. The channel is two mirrored halves, whose backs are capped with hydrogen and face each other across a gap.", "check_against_measurements": {"summary": "Barriers for holes were compared with 18 photoemission values from three groups, mostly of simple oxides on GaN. A change of insulator within one group's values was 0.63 eV off, against 1.03 eV for predicting no change, but among the metal oxides alone it was hardly better than predicting no change. Barriers for electrons failed the same check (1.6 eV off, no better than no change), and oxynitrides, the interface's own dipole and the other properties are unchecked.", "properties": {"barrier for holes": {"bar": "missed, with an error in a change of 0.63 eV, where 0.5 was allowed and predicting no change gives 1.03", "least_change_taken_as_resolved": "0.65 eV"}}, "failed": {"barrier for electrons": "an error in a change of 1.63 eV, against a bar of 0.50 and 1.60 for predicting no change"}}, "known_limit": "Against 12 measured cases on GaN and SiC, ten of this method's conduction edges were within about 0.8 eV, as often high as low. MgO's was about 3 eV too low, and that of an oxide of Al and Ti 1.5 eV too high. So a change in the barrier for electrons between insulators was no better than predicting none.", "caveats": ["By our own rule, a cell is partly crystallised if its cations' strongest Bragg peak is over half a perfect crystal's. Glassy ones have 0.15 to 0.4 of it, and some lie between.", "The hybrid's gaps of these glasses can miss those of real films by about 2 eV either way. Silica's is 9.9 eV against a measured 8.9 (Afanas'ev and Stesmans, 2000), and MgO's barriers on GaN are 2.3 eV for holes and 0.1 for electrons, against a measured 1.2 and 2.8 (Supardan and colleagues, 2019)."], "against_photoemission": "This very pair wasn't compared. In the check's HfO₂ on 4H-SiC, the insulator's conduction edge over the channel's valence edge is 0.23 eV above one group's measured value, and the barrier for holes is 0.57 eV above one group's measured value. Nitrogen moves the valence edge, and this design may miss by another amount.", "quench_ps": 13.8, "partly_crystallised": false, "strongest_bragg_peak_of_the_cations": 0.23, "barriers_ev": {"electrons": 1.982, "holes": 1.112}, "r2scan_gap_at_one_k_point_ev": 2.764, "largest_force_left_ev_angstrom": 0.083, "structure_from_learned_potential": {"lattice_angstrom": [[9.228, 5.328, 0.0], [-9.228, 5.328, 0.0], [0.0, 0.0, 44.891]], "sites_fractional": [["Si", 0.0004, 0.5061, 0.6077], ["Si", 0.1653, 0.8403, 0.6126], ["Si", 0.9957, 0.0063, 0.6137], ["Si", 0.1609, 0.3376, 0.6102], ["Si", 0.3369, 0.6763, 0.6131], ["Si", 0.3293, 0.1682, 0.6115], ["Si", 0.4973, 0.503, 0.6082], ["Si", 0.666, 0.843, 0.6094], ["Si", 0.4965, 0.0022, 0.6123], ["Si", 0.6629, 0.3391, 0.6099], ["Si", 0.8263, 0.6688, 0.6102], ["Si", 0.834, 0.1746, 0.6081], ["C", 0.1685, 0.6736, 0.5979], ["C", 0.332, 0.0035, 0.597], ["C", 0.1633, 0.171, 0.5977], ["C", 0.3301, 0.5045, 0.5981], ["C", 0.4984, 0.8384, 0.5962], ["C", 0.4964, 0.335, 0.596], ["C", 0.6638, 0.6722, 0.5959], ["C", 0.834, 0.0072, 0.5962], ["C", 0.6638, 0.1714, 0.5978], ["C", 0.8311, 0.5043, 0.5964], ["C", 0.9953, 0.8366, 0.5984], ["C", 0.9994, 0.3391, 0.5943], ["Si", 0.1679, 0.6688, 0.5549], ["Si", 0.333, 0.0003, 0.555], ["Si", 0.1657, 0.167, 0.555], ["Si", 0.3325, 0.5009, 0.5547], ["Si", 0.4991, 0.8341, 0.5545], ["Si", 0.499, 0.3327, 0.5541], ["Si", 0.6665, 0.668, 0.554], ["Si", 0.8341, 0.0013, 0.5543], ["Si", 0.6654, 0.1671, 0.5546], ["Si", 0.8329, 0.5008, 0.554], ["Si", 0.9992, 0.8342, 0.5553], ["Si", 0.0002, 0.3338, 0.5532], ["C", 0.1667, 0.5, 0.5405], ["C", 0.3333, 0.8333, 0.5405], ["C", 0.1667, 1.0, 0.5405], ["C", 0.3333, 0.3333, 0.5405], ["C", 0.5, 0.6667, 0.5405], ["C", 0.5, 0.1667, 0.5405], ["C", 0.6667, 0.5, 0.5405], ["C", 0.8333, 0.8333, 0.5405], ["C", 0.6667, 1.0, 0.5405], ["C", 0.8333, 0.3333, 0.5405], ["C", 0.0, 0.6667, 0.5405], ["C", 0.0, 0.1667, 0.5405], ["Si", 0.1667, 0.5, 0.4983], ["Si", 0.3333, 0.8333, 0.4983], ["Si", 0.1667, 1.0, 0.4983], ["Si", 0.3333, 0.3333, 0.4983], ["Si", 0.5, 0.6667, 0.4983], ["Si", 0.5, 0.1667, 0.4983], ["Si", 0.6667, 0.5, 0.4983], ["Si", 0.8333, 0.8333, 0.4983], ["Si", 0.6667, 1.0, 0.4983], ["Si", 0.8333, 0.3333, 0.4983], ["Si", 0.0, 0.6667, 0.4983], ["Si", 0.0, 0.1667, 0.4983], ["C", 0.1667, 0.6667, 0.4842], ["C", 0.3333, 0.0, 0.4842], ["C", 0.1667, 0.1667, 0.4842], ["C", 0.3333, 0.5, 0.4842], ["C", 0.5, 0.8333, 0.4842], ["C", 0.5, 0.3333, 0.4842], ["C", 0.6667, 0.6667, 0.4842], ["C", 0.8333, 0.0, 0.4842], ["C", 0.6667, 0.1667, 0.4842], ["C", 0.8333, 0.5, 0.4842], ["C", 0.0, 0.8333, 0.4842], ["C", 0.0, 0.3333, 0.4842], ["Si", 0.1667, 0.6667, 0.4422], ["Si", 0.3333, 0.0, 0.4422], ["Si", 0.1667, 0.1667, 0.4422], ["Si", 0.3333, 0.5, 0.4422], ["Si", 0.5, 0.8333, 0.4422], ["Si", 0.5, 0.3333, 0.4422], ["Si", 0.6667, 0.6667, 0.4422], ["Si", 0.8333, 0.0, 0.4422], ["Si", 0.6667, 0.1667, 0.4422], ["Si", 0.8333, 0.5, 0.4422], ["Si", 0.0, 0.8333, 0.4422], ["Si", 0.0, 0.3333, 0.4422], ["C", 1.0, 0.5, 0.4283], ["C", 0.1667, 0.8333, 0.4283], ["C", 0.0, 0.0, 0.4283], ["C", 0.1667, 0.3333, 0.4283], ["C", 0.3333, 0.6667, 0.4283], ["C", 0.3333, 0.1667, 0.4283], ["C", 0.5, 0.5, 0.4283], ["C", 0.6667, 0.8333, 0.4283], ["C", 0.5, 1.0, 0.4283], ["C", 0.6667, 0.3333, 0.4283], ["C", 0.8333, 0.6667, 0.4283], ["C", 0.8333, 0.1667, 0.4283], ["Si", 1.0, 0.5, 0.3861], ["Si", 0.1667, 0.8333, 0.3861], ["Si", 0.0, 0.0, 0.3861], ["Si", 0.1667, 0.3333, 0.3861], ["Si", 0.3333, 0.6667, 0.3861], ["Si", 0.3333, 0.1667, 0.3861], ["Si", 0.5, 0.5, 0.3861], ["Si", 0.6667, 0.8333, 0.3861], ["Si", 0.5, 1.0, 0.3861], ["Si", 0.6667, 0.3333, 0.3861], ["Si", 0.8333, 0.6667, 0.3861], ["Si", 0.8333, 0.1667, 0.3861], ["C", 0.1667, 0.6667, 0.3721], ["C", 0.3333, 0.0, 0.3721], ["C", 0.1667, 0.1667, 0.3721], ["C", 0.3333, 0.5, 0.3721], ["C", 0.5, 0.8333, 0.3721], ["C", 0.5, 0.3333, 0.3721], ["C", 0.6667, 0.6667, 0.3721], ["C", 0.8333, 0.0, 0.3721], ["C", 0.6667, 0.1667, 0.3721], ["C", 0.8333, 0.5, 0.3721], ["C", 0.0, 0.8333, 0.3721], ["C", 0.0, 0.3333, 0.3721], ["H", 0.1667, 0.6667, 0.3482], ["H", 0.3333, 0.0, 0.3482], ["H", 0.1667, 0.1667, 0.3482], ["H", 0.3333, 0.5, 0.3482], ["H", 0.5, 0.8333, 0.3482], ["H", 0.5, 0.3333, 0.3482], ["H", 0.6667, 0.6667, 0.3482], ["H", 0.8333, 0.0, 0.3482], ["H", 0.6667, 0.1667, 0.3482], ["H", 0.8333, 0.5, 0.3482], ["H", 0.0, 0.8333, 0.3482], ["H", 0.0, 0.3333, 0.3482], ["Si", 0.9988, 0.5023, 0.9981], ["Si", 0.1632, 0.8322, 0.0024], ["Si", 0.0005, 0.0018, 0.0015], ["Si", 0.1687, 0.3349, 0.9994], ["Si", 0.3322, 0.6714, 0.001], ["Si", 0.3293, 0.163, 0.0026], ["Si", 0.4993, 0.5051, 0.9966], ["Si", 0.6689, 0.8358, 0.0002], ["Si", 0.4956, 0.9985, 0.0035], ["Si", 0.6607, 0.3305, 0.9989], ["Si", 0.8359, 0.6678, 0.9994], ["Si", 0.8357, 0.1675, 0.9993], ["C", 0.164, 0.6654, 0.0148], ["C", 0.3304, 0.998, 0.0163], ["C", 0.166, 0.1683, 0.0151], ["C", 0.3341, 0.5044, 0.0128], ["C", 0.5006, 0.8339, 0.0145], ["C", 0.4972, 0.3355, 0.0129], ["C", 0.6673, 0.6673, 0.0126], ["C", 0.8339, 0.0019, 0.0146], ["C", 0.6661, 0.1661, 0.0131], ["C", 0.83, 0.4965, 0.013], ["C", 0.9996, 0.8353, 0.0149], ["C", 0.0005, 0.3363, 0.0127], ["Si", 0.1657, 0.6655, 0.0565], ["Si", 0.3324, 0.9994, 0.0575], ["Si", 0.1663, 0.1671, 0.0566], ["Si", 0.3337, 0.5009, 0.0555], ["Si", 0.5002, 0.833, 0.0567], ["Si", 0.5001, 0.3349, 0.0556], ["Si", 0.6666, 0.6663, 0.0553], ["Si", 0.8335, 0.0004, 0.0563], ["Si", 0.6672, 0.1671, 0.056], ["Si", 0.8327, 0.499, 0.0554], ["Si", 0.9998, 0.8336, 0.0566], ["Si", 0.0001, 0.3343, 0.0554], ["C", 0.1667, 0.5, 0.07], ["C", 0.3333, 0.8333, 0.07], ["C", 0.1667, 1.0, 0.07], ["C", 0.3333, 0.3333, 0.07], ["C", 0.5, 0.6667, 0.07], ["C", 0.5, 0.1667, 0.07], ["C", 0.6667, 0.5, 0.07], ["C", 0.8333, 0.8333, 0.07], ["C", 0.6667, 1.0, 0.07], ["C", 0.8333, 0.3333, 0.07], ["C", 0.0, 0.6667, 0.07], ["C", 0.0, 0.1667, 0.07], ["Si", 0.1667, 0.5, 0.1122], ["Si", 0.3333, 0.8333, 0.1122], ["Si", 0.1667, 1.0, 0.1122], ["Si", 0.3333, 0.3333, 0.1122], ["Si", 0.5, 0.6667, 0.1122], ["Si", 0.5, 0.1667, 0.1122], ["Si", 0.6667, 0.5, 0.1122], ["Si", 0.8333, 0.8333, 0.1122], ["Si", 0.6667, 1.0, 0.1122], ["Si", 0.8333, 0.3333, 0.1122], ["Si", 0.0, 0.6667, 0.1122], ["Si", 0.0, 0.1667, 0.1122], ["C", 0.1667, 0.6667, 0.1262], ["C", 0.3333, 0.0, 0.1262], ["C", 0.1667, 0.1667, 0.1262], ["C", 0.3333, 0.5, 0.1262], ["C", 0.5, 0.8333, 0.1262], ["C", 0.5, 0.3333, 0.1262], ["C", 0.6667, 0.6667, 0.1262], ["C", 0.8333, 0.0, 0.1262], ["C", 0.6667, 0.1667, 0.1262], ["C", 0.8333, 0.5, 0.1262], ["C", 0.0, 0.8333, 0.1262], ["C", 0.0, 0.3333, 0.1262], ["Si", 0.1667, 0.6667, 0.1683], ["Si", 0.3333, 0.0, 0.1683], ["Si", 0.1667, 0.1667, 0.1683], ["Si", 0.3333, 0.5, 0.1683], ["Si", 0.5, 0.8333, 0.1683], ["Si", 0.5, 0.3333, 0.1683], ["Si", 0.6667, 0.6667, 0.1683], ["Si", 0.8333, 0.0, 0.1683], ["Si", 0.6667, 0.1667, 0.1683], ["Si", 0.8333, 0.5, 0.1683], ["Si", 0.0, 0.8333, 0.1683], ["Si", 0.0, 0.3333, 0.1683], ["C", 1.0, 0.5, 0.1822], ["C", 0.1667, 0.8333, 0.1822], ["C", 0.0, 0.0, 0.1822], ["C", 0.1667, 0.3333, 0.1822], ["C", 0.3333, 0.6667, 0.1822], ["C", 0.3333, 0.1667, 0.1822], ["C", 0.5, 0.5, 0.1822], ["C", 0.6667, 0.8333, 0.1822], ["C", 0.5, 1.0, 0.1822], ["C", 0.6667, 0.3333, 0.1822], ["C", 0.8333, 0.6667, 0.1822], ["C", 0.8333, 0.1667, 0.1822], ["Si", 1.0, 0.5, 0.2244], ["Si", 0.1667, 0.8333, 0.2244], ["Si", 0.0, 0.0, 0.2244], ["Si", 0.1667, 0.3333, 0.2244], ["Si", 0.3333, 0.6667, 0.2244], ["Si", 0.3333, 0.1667, 0.2244], ["Si", 0.5, 0.5, 0.2244], ["Si", 0.6667, 0.8333, 0.2244], ["Si", 0.5, 1.0, 0.2244], ["Si", 0.6667, 0.3333, 0.2244], ["Si", 0.8333, 0.6667, 0.2244], ["Si", 0.8333, 0.1667, 0.2244], ["C", 0.1667, 0.6667, 0.2384], ["C", 0.3333, 0.0, 0.2384], ["C", 0.1667, 0.1667, 0.2384], ["C", 0.3333, 0.5, 0.2384], ["C", 0.5, 0.8333, 0.2384], ["C", 0.5, 0.3333, 0.2384], ["C", 0.6667, 0.6667, 0.2384], ["C", 0.8333, 0.0, 0.2384], ["C", 0.6667, 0.1667, 0.2384], ["C", 0.8333, 0.5, 0.2384], ["C", 0.0, 0.8333, 0.2384], ["C", 0.0, 0.3333, 0.2384], ["H", 0.1667, 0.6667, 0.2622], ["H", 0.3333, 0.0, 0.2622], ["H", 0.1667, 0.1667, 0.2622], ["H", 0.3333, 0.5, 0.2622], ["H", 0.5, 0.8333, 0.2622], ["H", 0.5, 0.3333, 0.2622], ["H", 0.6667, 0.6667, 0.2622], ["H", 0.8333, 0.0, 0.2622], ["H", 0.6667, 0.1667, 0.2622], ["H", 0.8333, 0.5, 0.2622], ["H", 0.0, 0.8333, 0.2622], ["H", 0.0, 0.3333, 0.2622], ["O", 0.8571, 0.209, 0.645], ["N", 0.4473, 0.8435, 0.7258], ["O", 0.269, 0.9582, 0.7086], ["O", 0.3178, 0.9713, 0.7666], ["O", 0.39, 0.2795, 0.9202], ["N", 0.3523, 0.8921, 0.9176], ["P", 0.6446, 0.4969, 0.66], ["Hf", 0.0449, 0.3637, 0.9327], ["N", 0.9553, 0.3444, 0.6926], ["P", 0.2723, 0.3339, 0.7231], ["O", 0.6453, 0.8111, 0.7465], ["N", 0.8683, 0.6786, 0.9628], ["Hf", 0.1812, 0.1669, 0.9365], ["O", 0.023, 0.4374, 0.7976], ["N", 0.4503, 0.7146, 0.9033], ["N", 0.7745, 0.6894, 0.7354], ["O", 0.6802, 0.0589, 0.7508], ["Hf", 0.8345, 0.994, 0.9372], ["O", 0.7568, 0.1783, 0.8582], ["P", 0.119, 0.5986, 0.8045], ["O", 0.6188, 0.4888, 0.6925], ["O", 0.4088, 0.0493, 0.8191], ["O", 0.0084, 0.8194, 0.8658], ["Hf", 0.4356, 0.5152, 0.9166], ["O", 0.5954, 0.1733, 0.8993], ["Hf", 0.6052, 0.5166, 0.855], ["O", 0.4945, 0.5179, 0.9607], ["O", 0.4656, 0.5872, 0.7689], ["O", 0.6737, 0.8626, 0.6453], ["N", 0.997, 0.6958, 0.9123], ["Hf", 0.3739, 0.1456, 0.7346], ["O", 0.004, 0.011, 0.9645], ["O", 0.7664, 0.1798, 0.8041], ["O", 0.1922, 0.3369, 0.7516], ["O", 0.867, 0.865, 0.9057], ["O", 0.253, 0.6286, 0.8224], ["O", 0.6093, 0.7402, 0.6918], ["N", 0.8997, 0.563, 0.703], ["O", 0.8877, 0.3776, 0.7407], ["O", 0.5337, 0.4901, 0.8128], ["P", 0.9937, 0.666, 0.9482], ["Hf", 0.5439, 0.592, 0.7244], ["N", 0.1739, 0.3284, 0.9618], ["O", 0.6308, 0.2994, 0.9627], ["O", 0.6276, 0.6245, 0.8952], ["P", 0.3212, 0.8387, 0.9507], ["O", 0.749, 0.7283, 0.8422], ["Hf", 0.5901, 0.0245, 0.821], ["O", 0.5661, 0.205, 0.7182], ["O", 0.2149, 0.4525, 0.9057], ["O", 0.6795, 0.8552, 0.9642], ["O", 0.1288, 0.3471, 0.6477], ["O", 0.4781, 0.9037, 0.867], ["Hf", 0.9473, 0.9032, 0.8246], ["P", 0.3005, 0.0451, 0.796], ["O", 0.4573, 0.9825, 0.966], ["O", 0.7687, 0.4804, 0.8638], ["P", 0.8116, 0.8447, 0.7512], ["Hf", 0.633, 0.8076, 0.8743], ["O", 0.1385, 0.5843, 0.7205], ["Hf", 0.2653, 0.5053, 0.8574], ["O", 0.5125, 0.4976, 0.6451], ["O", 0.4299, 0.3692, 0.7384], ["O", 0.1659, 0.8546, 0.6483], ["N", 0.3402, 0.1955, 0.7822], ["O", 0.3966, 0.4219, 0.8732], ["O", 0.0111, 0.1647, 0.9166], ["Hf", 0.4829, 0.1712, 0.9349], ["O", 0.8961, 0.9717, 0.7304], ["P", 0.9158, 0.7043, 0.7172], ["O", 0.4835, 0.6584, 0.8451], ["P", 0.5591, 0.8991, 0.753], ["O", 0.031, 0.4263, 0.8584], ["N", 0.0095, 0.5237, 0.9584], ["O", 0.0272, 0.6469, 0.8239], ["O", 0.3193, 0.1614, 0.6475], ["N", 0.1662, 0.8161, 0.9631], ["O", 0.6575, 0.3658, 0.6475], ["Hf", 0.2341, 0.7889, 0.7377], ["O", 0.1714, 0.6897, 0.777], ["O", 0.3315, 0.4752, 0.7053], ["O", 0.9959, 0.4858, 0.6448], ["O", 0.9755, 0.0902, 0.8345], ["O", 0.2226, 0.6886, 0.8777], ["P", 0.9775, 0.4791, 0.7148], ["N", 0.8244, 0.8455, 0.7862], ["Hf", 0.9507, 0.2638, 0.8261], ["P", 0.001, 0.8442, 0.8996], ["O", 0.1328, 0.9821, 0.9111], ["O", 0.7839, 0.6355, 0.6475], ["O", 0.7163, 0.0279, 0.6915], ["O", 0.5016, 0.9958, 0.6484], ["O", 0.9515, 0.8218, 0.6924], ["Hf", 0.5056, 0.8497, 0.6766], ["O", 0.6838, 0.9132, 0.8346], ["O", 0.8465, 0.166, 0.9627], ["O", 0.7187, 0.0235, 0.9028], ["O", 0.3141, 0.132, 0.9665], ["N", 0.223, 0.1808, 0.7089], ["Hf", 0.8216, 0.9152, 0.6815], ["N", 0.989, 0.0103, 0.6517], ["O", 0.8575, 0.3015, 0.9078], ["N", 0.5189, 0.8671, 0.7873], ["O", 0.1457, 0.9562, 0.8086], ["O", 0.0359, 0.7765, 0.7404], ["Hf", 0.595, 0.7229, 0.8041], ["P", 0.9888, 0.3477, 0.6585], ["Hf", 0.1686, 0.0124, 0.6746], ["O", 0.2064, 0.3606, 0.823], ["Hf", 0.9792, 0.5861, 0.8664], ["O", 0.3399, 0.7107, 0.9633], ["P", 0.7357, 0.1736, 0.8916], ["Hf", 0.3387, 0.3839, 0.7879], ["O", 0.3582, 0.6943, 0.6492], ["P", 0.3717, 0.799, 0.8908], ["Hf", 0.7414, 0.1951, 0.7172]]}, "structure_after_r2scan": {"lattice_angstrom": [[9.228, 5.328, 0.0], [-9.228, 5.328, 0.0], [0.0, 0.0, 44.891]], "sites_fractional": [["Si", 0.0009, 0.5018, 0.6078], ["Si", 0.1663, 0.8357, 0.612], ["Si", 0.997, 0.0017, 0.6137], ["Si", 0.1617, 0.3336, 0.6098], ["Si", 0.338, 0.6726, 0.6129], ["Si", 0.3296, 0.164, 0.6113], ["Si", 0.4981, 0.4993, 0.6083], ["Si", 0.6671, 0.839, 0.6094], ["Si", 0.4982, 0.9985, 0.6122], ["Si", 0.6635, 0.3352, 0.6093], ["Si", 0.8275, 0.6651, 0.6099], ["Si", 0.834, 0.1705, 0.6079], ["C", 0.1687, 0.6693, 0.5976], ["C", 0.3332, 0.0002, 0.5968], ["C", 0.164, 0.1676, 0.5975], ["C", 0.331, 0.501, 0.598], ["C", 0.4997, 0.8351, 0.5961], ["C", 0.4966, 0.3317, 0.5958], ["C", 0.6645, 0.6688, 0.5959], ["C", 0.8346, 0.0038, 0.5962], ["C", 0.6644, 0.1683, 0.5974], ["C", 0.8324, 0.5011, 0.5962], ["C", 0.9963, 0.8329, 0.5981], ["C", 0.9998, 0.3356, 0.5941], ["Si", 0.168, 0.6679, 0.555], ["Si", 0.3335, 0.9997, 0.555], ["Si", 0.1657, 0.1663, 0.5551], ["Si", 0.3327, 0.5003, 0.5548], ["Si", 0.4993, 0.8335, 0.5546], ["Si", 0.4988, 0.332, 0.5541], ["Si", 0.6665, 0.6675, 0.5541], ["Si", 0.8342, 0.0006, 0.5544], ["Si", 0.6654, 0.1664, 0.5546], ["Si", 0.8333, 0.5004, 0.554], ["Si", 0.9992, 0.8334, 0.5553], ["Si", 0.0003, 0.3334, 0.5532], ["C", 0.1667, 0.5, 0.5405], ["C", 0.3333, 0.8333, 0.5405], ["C", 0.1667, 1.0, 0.5405], ["C", 0.3333, 0.3333, 0.5405], ["C", 0.5, 0.6667, 0.5405], ["C", 0.5, 0.1667, 0.5405], ["C", 0.6667, 0.5, 0.5405], ["C", 0.8333, 0.8333, 0.5405], ["C", 0.6667, 1.0, 0.5405], ["C", 0.8333, 0.3333, 0.5405], ["C", 0.0, 0.6667, 0.5405], ["C", 0.0, 0.1667, 0.5405], ["Si", 0.1667, 0.5, 0.4983], ["Si", 0.3333, 0.8333, 0.4983], ["Si", 0.1667, 1.0, 0.4983], ["Si", 0.3333, 0.3333, 0.4983], ["Si", 0.5, 0.6667, 0.4983], ["Si", 0.5, 0.1667, 0.4983], ["Si", 0.6667, 0.5, 0.4983], ["Si", 0.8333, 0.8333, 0.4983], ["Si", 0.6667, 1.0, 0.4983], ["Si", 0.8333, 0.3333, 0.4983], ["Si", 0.0, 0.6667, 0.4983], ["Si", 0.0, 0.1667, 0.4983], ["C", 0.1667, 0.6667, 0.4842], ["C", 0.3333, 0.0, 0.4842], ["C", 0.1667, 0.1667, 0.4842], ["C", 0.3333, 0.5, 0.4842], ["C", 0.5, 0.8333, 0.4842], ["C", 0.5, 0.3333, 0.4842], ["C", 0.6667, 0.6667, 0.4842], ["C", 0.8333, 0.0, 0.4842], ["C", 0.6667, 0.1667, 0.4842], ["C", 0.8333, 0.5, 0.4842], ["C", 0.0, 0.8333, 0.4842], ["C", 0.0, 0.3333, 0.4842], ["Si", 0.1667, 0.6667, 0.4422], ["Si", 0.3333, 0.0, 0.4422], ["Si", 0.1667, 0.1667, 0.4422], ["Si", 0.3333, 0.5, 0.4422], ["Si", 0.5, 0.8333, 0.4422], ["Si", 0.5, 0.3333, 0.4422], ["Si", 0.6667, 0.6667, 0.4422], ["Si", 0.8333, 0.0, 0.4422], ["Si", 0.6667, 0.1667, 0.4422], ["Si", 0.8333, 0.5, 0.4422], ["Si", 0.0, 0.8333, 0.4422], ["Si", 0.0, 0.3333, 0.4422], ["C", 1.0, 0.5, 0.4283], ["C", 0.1667, 0.8333, 0.4283], ["C", 0.0, 0.0, 0.4283], ["C", 0.1667, 0.3333, 0.4283], ["C", 0.3333, 0.6667, 0.4283], ["C", 0.3333, 0.1667, 0.4283], ["C", 0.5, 0.5, 0.4283], ["C", 0.6667, 0.8333, 0.4283], ["C", 0.5, 1.0, 0.4283], ["C", 0.6667, 0.3333, 0.4283], ["C", 0.8333, 0.6667, 0.4283], ["C", 0.8333, 0.1667, 0.4283], ["Si", 1.0, 0.5, 0.3861], ["Si", 0.1667, 0.8333, 0.3861], ["Si", 0.0, 0.0, 0.3861], ["Si", 0.1667, 0.3333, 0.3861], ["Si", 0.3333, 0.6667, 0.3861], ["Si", 0.3333, 0.1667, 0.3861], ["Si", 0.5, 0.5, 0.3861], ["Si", 0.6667, 0.8333, 0.3861], ["Si", 0.5, 1.0, 0.3861], ["Si", 0.6667, 0.3333, 0.3861], ["Si", 0.8333, 0.6667, 0.3861], ["Si", 0.8333, 0.1667, 0.3861], ["C", 0.1667, 0.6667, 0.3721], ["C", 0.3333, 0.0, 0.3721], ["C", 0.1667, 0.1667, 0.3721], ["C", 0.3333, 0.5, 0.3721], ["C", 0.5, 0.8333, 0.3721], ["C", 0.5, 0.3333, 0.3721], ["C", 0.6667, 0.6667, 0.3721], ["C", 0.8333, 0.0, 0.3721], ["C", 0.6667, 0.1667, 0.3721], ["C", 0.8333, 0.5, 0.3721], ["C", 0.0, 0.8333, 0.3721], ["C", 0.0, 0.3333, 0.3721], ["H", 0.1667, 0.6667, 0.3482], ["H", 0.3333, 0.0, 0.3482], ["H", 0.1667, 0.1667, 0.3482], ["H", 0.3333, 0.5, 0.3482], ["H", 0.5, 0.8333, 0.3482], ["H", 0.5, 0.3333, 0.3482], ["H", 0.6667, 0.6667, 0.3482], ["H", 0.8333, 0.0, 0.3482], ["H", 0.6667, 0.1667, 0.3482], ["H", 0.8333, 0.5, 0.3482], ["H", 0.0, 0.8333, 0.3482], ["H", 0.0, 0.3333, 0.3482], ["Si", 0.0006, 0.4992, 0.998], ["Si", 0.1652, 0.8299, 0.002], ["Si", 0.0027, 0.9992, 0.0014], ["Si", 0.1702, 0.3315, 0.9991], ["Si", 0.3337, 0.6684, 0.0011], ["Si", 0.3313, 0.1607, 0.0025], ["Si", 0.5013, 0.502, 0.9969], ["Si", 0.67, 0.8331, 1.0], ["Si", 0.4971, 0.9961, 0.0033], ["Si", 0.6629, 0.3287, 0.9989], ["Si", 0.8379, 0.6657, 0.999], ["Si", 0.8373, 0.1647, 0.9989], ["C", 0.1655, 0.6634, 0.0147], ["C", 0.3322, 0.9959, 0.0161], ["C", 0.1678, 0.1656, 0.015], ["C", 0.3354, 0.5018, 0.0127], ["C", 0.5019, 0.8319, 0.0145], ["C", 0.4989, 0.333, 0.013], ["C", 0.6689, 0.6653, 0.0126], ["C", 0.8354, 0.9996, 0.0144], ["C", 0.6676, 0.1638, 0.0129], ["C", 0.8315, 0.4947, 0.0129], ["C", 0.0013, 0.8331, 0.0148], ["C", 0.0017, 0.3335, 0.0126], ["Si", 0.1659, 0.6651, 0.0564], ["Si", 0.3324, 0.9989, 0.0573], ["Si", 0.1666, 0.1666, 0.0565], ["Si", 0.3338, 0.5004, 0.0555], ["Si", 0.5005, 0.8327, 0.0565], ["Si", 0.5002, 0.3343, 0.0555], ["Si", 0.6671, 0.666, 0.0552], ["Si", 0.8339, 0.0001, 0.0561], ["Si", 0.6674, 0.1665, 0.0558], ["Si", 0.8327, 0.4986, 0.0553], ["Si", 0.0001, 0.8333, 0.0564], ["Si", 0.0002, 0.3338, 0.0553], ["C", 0.1667, 0.5, 0.07], ["C", 0.3333, 0.8333, 0.07], ["C", 0.1667, 1.0, 0.07], ["C", 0.3333, 0.3333, 0.07], ["C", 0.5, 0.6667, 0.07], ["C", 0.5, 0.1667, 0.07], ["C", 0.6667, 0.5, 0.07], ["C", 0.8333, 0.8333, 0.07], ["C", 0.6667, 1.0, 0.07], ["C", 0.8333, 0.3333, 0.07], ["C", 0.0, 0.6667, 0.07], ["C", 0.0, 0.1667, 0.07], ["Si", 0.1667, 0.5, 0.1122], ["Si", 0.3333, 0.8333, 0.1122], ["Si", 0.1667, 1.0, 0.1122], ["Si", 0.3333, 0.3333, 0.1122], ["Si", 0.5, 0.6667, 0.1122], ["Si", 0.5, 0.1667, 0.1122], ["Si", 0.6667, 0.5, 0.1122], ["Si", 0.8333, 0.8333, 0.1122], ["Si", 0.6667, 1.0, 0.1122], ["Si", 0.8333, 0.3333, 0.1122], ["Si", 0.0, 0.6667, 0.1122], ["Si", 0.0, 0.1667, 0.1122], ["C", 0.1667, 0.6667, 0.1262], ["C", 0.3333, 0.0, 0.1262], ["C", 0.1667, 0.1667, 0.1262], ["C", 0.3333, 0.5, 0.1262], ["C", 0.5, 0.8333, 0.1262], ["C", 0.5, 0.3333, 0.1262], ["C", 0.6667, 0.6667, 0.1262], ["C", 0.8333, 0.0, 0.1262], ["C", 0.6667, 0.1667, 0.1262], ["C", 0.8333, 0.5, 0.1262], ["C", 0.0, 0.8333, 0.1262], ["C", 0.0, 0.3333, 0.1262], ["Si", 0.1667, 0.6667, 0.1683], ["Si", 0.3333, 0.0, 0.1683], ["Si", 0.1667, 0.1667, 0.1683], ["Si", 0.3333, 0.5, 0.1683], ["Si", 0.5, 0.8333, 0.1683], ["Si", 0.5, 0.3333, 0.1683], ["Si", 0.6667, 0.6667, 0.1683], ["Si", 0.8333, 0.0, 0.1683], ["Si", 0.6667, 0.1667, 0.1683], ["Si", 0.8333, 0.5, 0.1683], ["Si", 0.0, 0.8333, 0.1683], ["Si", 0.0, 0.3333, 0.1683], ["C", 1.0, 0.5, 0.1822], ["C", 0.1667, 0.8333, 0.1822], ["C", 0.0, 0.0, 0.1822], ["C", 0.1667, 0.3333, 0.1822], ["C", 0.3333, 0.6667, 0.1822], ["C", 0.3333, 0.1667, 0.1822], ["C", 0.5, 0.5, 0.1822], ["C", 0.6667, 0.8333, 0.1822], ["C", 0.5, 1.0, 0.1822], ["C", 0.6667, 0.3333, 0.1822], ["C", 0.8333, 0.6667, 0.1822], ["C", 0.8333, 0.1667, 0.1822], ["Si", 1.0, 0.5, 0.2244], ["Si", 0.1667, 0.8333, 0.2244], ["Si", 0.0, 0.0, 0.2244], ["Si", 0.1667, 0.3333, 0.2244], ["Si", 0.3333, 0.6667, 0.2244], ["Si", 0.3333, 0.1667, 0.2244], ["Si", 0.5, 0.5, 0.2244], ["Si", 0.6667, 0.8333, 0.2244], ["Si", 0.5, 1.0, 0.2244], ["Si", 0.6667, 0.3333, 0.2244], ["Si", 0.8333, 0.6667, 0.2244], ["Si", 0.8333, 0.1667, 0.2244], ["C", 0.1667, 0.6667, 0.2384], ["C", 0.3333, 0.0, 0.2384], ["C", 0.1667, 0.1667, 0.2384], ["C", 0.3333, 0.5, 0.2384], ["C", 0.5, 0.8333, 0.2384], ["C", 0.5, 0.3333, 0.2384], ["C", 0.6667, 0.6667, 0.2384], ["C", 0.8333, 0.0, 0.2384], ["C", 0.6667, 0.1667, 0.2384], ["C", 0.8333, 0.5, 0.2384], ["C", 0.0, 0.8333, 0.2384], ["C", 0.0, 0.3333, 0.2384], ["H", 0.1667, 0.6667, 0.2622], ["H", 0.3333, 0.0, 0.2622], ["H", 0.1667, 0.1667, 0.2622], ["H", 0.3333, 0.5, 0.2622], ["H", 0.5, 0.8333, 0.2622], ["H", 0.5, 0.3333, 0.2622], ["H", 0.6667, 0.6667, 0.2622], ["H", 0.8333, 0.0, 0.2622], ["H", 0.6667, 0.1667, 0.2622], ["H", 0.8333, 0.5, 0.2622], ["H", 0.0, 0.8333, 0.2622], ["H", 0.0, 0.3333, 0.2622], ["O", 0.8569, 0.203, 0.6446], ["N", 0.4546, 0.8273, 0.7262], ["O", 0.2792, 0.944, 0.7078], ["O", 0.3277, 0.9559, 0.7664], ["O", 0.3958, 0.2724, 0.92], ["N", 0.3562, 0.8774, 0.917], ["P", 0.6475, 0.4906, 0.6596], ["Hf", 0.0525, 0.3594, 0.9322], ["N", 0.9604, 0.3336, 0.6924], ["P", 0.2837, 0.3203, 0.7237], ["O", 0.6547, 0.799, 0.7462], ["N", 0.8738, 0.6764, 0.9624], ["Hf", 0.1862, 0.1618, 0.9362], ["O", 0.0316, 0.4212, 0.7983], ["N", 0.4656, 0.7055, 0.9036], ["N", 0.7831, 0.6794, 0.7342], ["O", 0.6833, 0.0439, 0.7514], ["Hf", 0.8389, 0.9866, 0.9376], ["O", 0.763, 0.1686, 0.8585], ["P", 0.13, 0.5824, 0.805], ["O", 0.6261, 0.4808, 0.6921], ["O", 0.4216, 0.0365, 0.8186], ["O", 0.019, 0.811, 0.8657], ["Hf", 0.4482, 0.5067, 0.9167], ["O", 0.6011, 0.1648, 0.9], ["Hf", 0.617, 0.5012, 0.8548], ["O", 0.5001, 0.5109, 0.961], ["O", 0.4778, 0.5721, 0.7689], ["O", 0.6765, 0.8554, 0.6454], ["N", 0.0027, 0.6883, 0.9122], ["Hf", 0.3837, 0.1307, 0.7343], ["O", 0.0086, 0.0061, 0.9643], ["O", 0.7779, 0.1596, 0.8043], ["O", 0.2033, 0.3229, 0.752], ["O", 0.8717, 0.8578, 0.9043], ["O", 0.2662, 0.6114, 0.8218], ["O", 0.6105, 0.7275, 0.691], ["N", 0.9079, 0.5522, 0.7021], ["O", 0.8958, 0.3682, 0.741], ["O", 0.5418, 0.4729, 0.8129], ["P", 0.9986, 0.6614, 0.9483], ["Hf", 0.5511, 0.5809, 0.7242], ["N", 0.1762, 0.3214, 0.9617], ["O", 0.6368, 0.2985, 0.9626], ["O", 0.6392, 0.6079, 0.8951], ["P", 0.3244, 0.832, 0.9502], ["O", 0.7598, 0.711, 0.8414], ["Hf", 0.601, 0.0076, 0.8217], ["O", 0.5753, 0.1905, 0.717], ["O", 0.2264, 0.4402, 0.9059], ["O", 0.681, 0.8498, 0.9639], ["O", 0.1288, 0.3389, 0.6471], ["O", 0.4879, 0.8899, 0.8669], ["Hf", 0.9583, 0.8876, 0.8243], ["P", 0.3122, 0.0311, 0.7958], ["O", 0.4593, 0.9781, 0.9655], ["O", 0.7835, 0.468, 0.8629], ["P", 0.8205, 0.8326, 0.751], ["Hf", 0.6465, 0.7927, 0.8746], ["O", 0.1454, 0.5719, 0.72], ["Hf", 0.2776, 0.4902, 0.8573], ["O", 0.5151, 0.4919, 0.6451], ["O", 0.4417, 0.3555, 0.7379], ["O", 0.1685, 0.8459, 0.6476], ["N", 0.3514, 0.1809, 0.7814], ["O", 0.4077, 0.4095, 0.8729], ["O", 0.0153, 0.159, 0.9166], ["Hf", 0.489, 0.1671, 0.9356], ["O", 0.9054, 0.9615, 0.7306], ["P", 0.9251, 0.6936, 0.7167], ["O", 0.4973, 0.6436, 0.8455], ["P", 0.5655, 0.8831, 0.7536], ["O", 0.0418, 0.4125, 0.859], ["N", 0.0125, 0.5183, 0.9583], ["O", 0.0416, 0.6336, 0.8246], ["O", 0.3187, 0.1528, 0.6471], ["N", 0.1704, 0.812, 0.9625], ["O", 0.6597, 0.3605, 0.6467], ["Hf", 0.2417, 0.7743, 0.7381], ["O", 0.1779, 0.6711, 0.777], ["O", 0.339, 0.4603, 0.7055], ["O", 0.9971, 0.4782, 0.6447], ["O", 0.9868, 0.0747, 0.8334], ["O", 0.2355, 0.6735, 0.8776], ["P", 0.9838, 0.4676, 0.7149], ["N", 0.8328, 0.8291, 0.7859], ["Hf", 0.9598, 0.2481, 0.8267], ["P", 0.0069, 0.836, 0.8992], ["O", 0.1361, 0.9752, 0.911], ["O", 0.7857, 0.6309, 0.6472], ["O", 0.7236, 0.0175, 0.6917], ["O", 0.5067, 0.9898, 0.6482], ["O", 0.9607, 0.8116, 0.6919], ["Hf", 0.5106, 0.8421, 0.6764], ["O", 0.6971, 0.8984, 0.8352], ["O", 0.8503, 0.1606, 0.9622], ["O", 0.7267, 0.0183, 0.9033], ["O", 0.3183, 0.1291, 0.9664], ["N", 0.2325, 0.1669, 0.7092], ["Hf", 0.8251, 0.9015, 0.6818], ["N", 0.991, 0.9997, 0.6517], ["O", 0.8647, 0.2972, 0.9074], ["N", 0.5288, 0.8498, 0.788], ["O", 0.1569, 0.9418, 0.8081], ["O", 0.0453, 0.7645, 0.7399], ["Hf", 0.6067, 0.7074, 0.8044], ["P", 0.9898, 0.3398, 0.6582], ["Hf", 0.1744, 0.0013, 0.6749], ["O", 0.217, 0.3441, 0.8233], ["Hf", 0.9927, 0.5732, 0.8671], ["O", 0.3425, 0.7053, 0.9634], ["P", 0.7417, 0.1661, 0.8919], ["Hf", 0.3492, 0.3686, 0.7883], ["O", 0.3613, 0.6887, 0.6488], ["P", 0.3836, 0.7865, 0.891], ["Hf", 0.75, 0.1822, 0.7183]]}, "definitions": "The barrier for holes is the channel's valence edge less the insulator's, and that for electrons is the insulator's conduction edge less the channel's. By our own rule, the glass's valence edge passes over one filled level for every 20 anions, which in oxides usually puts it 0.2 to 0.7 eV under the highest, and with nitrogen can put it further. Its conduction edge passes over up to as many empty levels that are spread over fewer than ten atoms.", "run_times": ["r²SCAN and HSE06 on the channel's crystal (8 atoms): 8 s on 16 vCPUs (Intel Xeon).", "melt, quench and vibrations of the glass with PET-MAD, 6 runs (105 atoms): 965 to 1,811 s each on 4 vCPUs (AMD EPYC, Intel Xeon).", "r²SCAN relaxation of the glass in the DFT code, 6 runs (105 atoms): 130 to 598 s each on 16 vCPUs (AMD EPYC, Intel Xeon).", "levels of the glass in the DFT code, once with HSE06 and twice with dielectric-dependent PBE0, 6 runs (105 atoms): 402 to 1,200 s each on 16 vCPUs (AMD EPYC, Intel Xeon).", "melt and quench of the insulator on the channel with PET-MAD, 10 runs (284 atoms): 793 to 1,548 s each on 16 vCPUs (AMD EPYC, Intel Xeon).", "r²SCAN relaxation of the stack in the DFT code, 10 runs (380 atoms): 249 to 449 s each on 16 vCPUs (AMD EPYC, Intel Xeon)."]}